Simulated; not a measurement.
{"formula": "Ba4CuAu3", "space_group": "Pmm2", "property": "plasma frequency and Fermi velocity", "method": {"name": "r²SCAN", "program": "The DFT code and BoltzTraP2 26.3.1", "known_error": "In our tests on 28 metals, its plasma frequencies missed the measured ones by 13% in the median and were mostly too high, most of all in the magnets Fe and FeSn, at 1.7 and 2.6 times the measured."}, "notes": ["BoltzTraP2 interpolated the bands from 924 irreducible k-points. The sums over the Fermi surface are at 300 K, without spin–orbit coupling. The plasma frequency is Drude's, unscreened. All electrons are taken to have one mean free path λ, which isn't calculated. Correlations that make electrons heavier are left out."], "values": {"plasma_frequency_eV": 3.65, "rms_fermi_velocity_1e5_m_per_s": 4.9, "resistivity_times_mean_free_path_1e-16_ohm_m2": 19.2, "lowest_plasma_frequency_eV": 2.64, "highest_plasma_frequency_eV": 4.42, "resistivity_times_mean_free_path_along_best_axis_1e-16_ohm_m2": 13.5, "resistivity_times_mean_free_path_along_worst_axis_1e-16_ohm_m2": 35.5}, "structure": {"cell": {"a": 4.556, "b": 4.808, "c": 12.24}, "sites": [["Ba", "1a", 0, 0, 0], ["Ba", "1b", 0, 0.5, 0.2718], ["Ba", "1c", 0.5, 0, 0.4979], ["Ba", "1d", 0.5, 0.5, 0.7725], ["Cu", "1a", 0, 0, 0.6902], ["Au", "1b", 0, 0.5, 0.5741], ["Au", "1c", 0.5, 0, 0.2141], ["Au", "1d", 0.5, 0.5, 0.0563]], "relaxed_in": "r²SCAN", "starting_structure": "a calculated one from the Alexandria database"}, "ground_state": {"method": "r²SCAN", "program": "dft", "energy_above_hull_meV_per_atom": 25, "magnetic_order": "none"}, "notes_on_the_results": {"notes": ["The plasma frequency is 4.42 eV along b, 3.69 along a and 2.64 along c, with a root mean square of 3.65. On their own k-mesh, these sums have 0.71 states per eV and atom at the Fermi level.", "The resistivity times λ is 13.5 × 10⁻¹⁶ Ω m² along b, 18.3 along a and 35.5 along c, with a harmonic mean of 19.2."]}, "run_times": {"this_property": ["r²SCAN single point with band energies (8 atoms, 160 k-points, bands at 64 k-points): 34 s on 4 vCPUs (AMD EPYC).", "r²SCAN single point with band energies, 6 runs (8 atoms, 160 k-points): from 12 s (bands at 150 k-points) to 47 s (bands at 924 k-points) on 16 vCPUs (AMD EPYC), summing to 2.8 min.", "BoltzTraP2, band interpolation and Boltzmann transport, 4 runs (8 atoms): from 3 s (6 bands, 64 irreducible k-points) to 6 s (7 bands, 924 irreducible k-points) on 4 vCPUs, summing to 17 s.", "Together these used 48 vCPU-minutes."]}}